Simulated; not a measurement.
{"formula": "Sr8As5Cl", "space_group": "I-4", "property": "electric field gradients and quadrupole couplings", "method": {"name": "r²SCAN+rVV10", "program": "dft", "known_error": "In our tests on 74 crystals, 83 quadrupole couplings of various elements lay typically 10% from the measured ones, and within 25% four times in five, though small ones can be far off."}, "notes": ["The gradients are for atoms at rest. Vzz is the tensor's principal value of largest size. A coupling is the size of eQVzz/h, for the isotope's tabulated quadrupole moment Q (Stone, IAEA, INDC(NDS)-0833, 2021). A site's number counts its element's sites in the structure's order.", "The remaining notes are on the crystal's structure and ground state.", "The gap in r²SCAN+rVV10 is typically 20 to 30% too narrow, by our tests."], "values": {"sites": {"Sr1": {"Vzz_1e21_V_per_m2": 7.08, "asymmetry": 0.52, "isotope": "87Sr", "quadrupole_coupling_size_MHz": 52.2, "highest_NQR_line_MHz": 8.51}, "Sr2": {"Vzz_1e21_V_per_m2": 5.15, "asymmetry": 0.19, "isotope": "87Sr", "quadrupole_coupling_size_MHz": 38.0, "highest_NQR_line_MHz": 6.32}, "As1": {"Vzz_1e21_V_per_m2": 5.84, "asymmetry": 0.0, "isotope": "75As", "quadrupole_coupling_size_MHz": 43.9, "highest_NQR_line_MHz": 21.9}, "As2": {"Vzz_1e21_V_per_m2": 5.23, "asymmetry": 0.76, "isotope": "75As", "quadrupole_coupling_size_MHz": 39.3, "highest_NQR_line_MHz": 21.5}, "Cl": {"Vzz_1e21_V_per_m2": 0.05, "asymmetry": 0.0, "Vzz_axis": "along c", "isotope": "35Cl", "quadrupole_coupling_size_MHz": 0.099, "highest_NQR_line_MHz": 0.049}}}, "structure": {"cell": {"a": 9.406, "c": 9.428}, "sites": [["Sr", "8g", 0.0702, 0.1744, 0.3055], ["Sr", "8g", 0.0713, 0.3116, 0.9307], ["As", "2a", 0, 0, 0], ["As", "8g", 0.1319, 0.2488, 0.6189], ["Cl", "2c", 0, 0.5, 0.25]], "relaxed_in": "r²SCAN+rVV10", "starting_structure": "a calculated one from the Alexandria database"}, "ground_state": {"method": "r²SCAN+rVV10", "program": "dft", "energy_above_hull_meV_per_atom": 0, "magnetic_order": "none"}, "notes_on_the_results": {"notes": ["By Löwdin's projections, Cl's p orbital along the axis of Vzz holds 1.81 electrons, and the two across it 1.81 each on average. These counts move charge from anions to cations, so they compare only between sites with like neighbours, and to about 0.03 electron. In our tests an imbalance of under 0.2 electron followed the gradient poorly."]}, "run_times": {"this_property": ["r²SCAN+rVV10 single point with electric field gradients (14 atoms, 96 k-points): 81 s on 4 vCPUs (Intel Xeon).", "r²SCAN+rVV10 single point (14 atoms, 96 k-points): 56 s on 4 vCPUs (Intel Xeon).", "Together these used 9.1 vCPU-minutes."]}}